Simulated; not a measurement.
{"formula": "NbVO4", "space_group": "I4_1md", "property": "orbital make-up of the electronic states", "method": {"name": "r²SCAN+U (U = 1 eV on V), with Löwdin's projections of the states", "program": "our DFT code", "known_error": "In our tests on eleven compounds of Cr to Ni, VASP's U, which acts on other orbitals than our DFT code's, gave the d states 1 to 9 points more of the valence edge, in one made the lowest empty state another band's, and moved the d states' centre up by up to 0.4 eV and the anion's p down by up to 0.6 in the five where those were compared, while another choice of orbitals often changes a share by 10 to 60% of itself."}, "notes": ["Our DFT code projects the states on free atoms' orbitals, made orthogonal by Löwdin's method, and our own script averages over energy, so counts and shares are approximate.", "A shell's centre is the mean energy of the middle 80% of its filled states, over all its element's atoms, and its marks are the means around their 10% and 90% points. Its count includes its share of the bonds, so a formally empty shell has one too.", "What a shell has below the lowest energy that is counted, as in the 2s bands of N, O and F, is left out, so its count can be short.", "Energies are from the valence-band top, and states are counted down to −12 eV. A shell may have gaps between its marks, so its centre is a mean and needn't be a level. Weight in a distant band can pull a mark far out, and the centre too.", "The U lowers the filled states of the shell that it acts on and raises the empty ones, so these figures depend on its size.", "The shares of the highest filled and the lowest empty state are means over any states that are degenerate with them. Those within 0.3 eV can differ, since a flatter band nearby can outweigh that state.", "The rest of the states lies in shells that aren't named, such as most elements' outer s, or in no orbital, as between the atoms. Most metals' empty p shells aren't projected on, so their neighbours' counts and shares take in part of that weight.", "The remaining notes are on the crystal's structure and ground state.", "In our tests on oxides, the gap in r²SCAN with a U missed measured ones by 0.5 eV on average, and was about as often too wide as too narrow.", "r²SCAN+U can choose the wrong magnetic order, or give one to a crystal that really has none."], "caution": "The crystal's structure or ground state is in some doubt; see the notes after the results.", "structure": {"cell": {"a": 6.623, "c": 6.069}, "sites": [["Nb", "4a", 0, 0, 0], ["V", "4a", 0, 0, 0.4876], ["O", "8b", 0, 0.2984, 0.4789], ["O", "8b", 0, 0.3019, 0.99]], "relaxed_in": "r²SCAN+U (U = 1 eV on V)", "starting_structure": "a guess, made by putting other elements into another crystal's structure, and relaxing or resizing it with learned potentials"}, "values": {"filled_shells": {"Nb 4d": {"electrons_per_atom": 2.5, "centre_eV": -5.5, "lower_mark_eV": -6.8, "upper_mark_eV": -3.1}, "V 3d": {"electrons_per_atom": 3.1, "centre_eV": -2.29, "lower_mark_eV": -5.9, "upper_mark_eV": -0.1}, "O 2p": {"electrons_per_atom": 4.9, "centre_eV": -4.18, "lower_mark_eV": -6.3, "upper_mark_eV": -2.4}}, "shares_within_0.3_eV_of_the_valence_band_top_percent": {"V 3d": 76, "O 2p": 19, "Nb 4d": 4, "the rest": 1}, "shares_within_0.3_eV_of_the_conduction_band_bottom_percent": {"V 3d": 59, "Nb 4d": 33, "O 2p": 7, "the rest": 1}, "shares_of_the_highest_filled_state_percent": {"V 3d": 73, "O 2p": 23, "Nb 4d": 3, "the rest": 1}, "shares_of_the_lowest_empty_state_percent": {"V 3d": 53, "Nb 4d": 42, "O 2p": 5, "the rest": 1}, "other_spins_edge_below_the_valence_band_top_eV": 1.47, "other_spins_edge_above_the_conduction_band_bottom_eV": 0.45, "top_and_bottom_have_opposite_spins": false}, "ground_state": {"method": "r²SCAN+U", "program": "our DFT code", "energy_above_hull_meV_per_atom": 5, "magnetic_order": "ferromagnetic"}, "notes_on_the_results": {"notes": ["The remaining notes are on the crystal's structure and ground state.", "The crystal lies 5 meV per atom above another structure of this formula, one from OQMD in space group C2/m.", "The electrons with a U may settle in several states, and this is the lowest that a search found in this cell."]}, "run_times": {"this_property": ["Our DFT code, r²SCAN+U single point with density of states (12 atoms, 6×6×6 k-mesh, 13×13×13 k-mesh for the density of states, spin-polarised): 42 s on 16 vCPUs (AMD EPYC)."]}}